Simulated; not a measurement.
{"formula": "Mn2Co2NiIrAl2", "space_group": "P-4m2", "property": "electric field gradients and quadrupole couplings", "method": {"name": "r²SCAN", "program": "our DFT code", "known_error": "In our tests on 74 crystals, none a known magnet or with a U, 83 quadrupole couplings lay typically 10% from the measured ones, but small ones can be far off, and in four salts with nearly degenerate d orbitals Fe's Mössbauer splittings were mostly 1.6 to 3 times too large."}, "notes": ["The gradients are for atoms at rest. Vzz is the tensor's principal value of largest size. A coupling is the size of eQVzz/h, for the isotope's tabulated quadrupole moment Q (Stone, IAEA, INDC(NDS)-0833, 2021). A site's number counts its element's sites in the structure's order. The gradients are calculated with harder PAW data than usual, which can change the gradients at elements other than Ir by about a tenth.", "Spin–orbit coupling is left out, which can move the gradients at and beside Ir. In our tests it moved some heavy elements' by next to nothing, and Bi's in Bi₂Se₃ by over half.", "The gradient at Ni and Ir is less sure than the known error says. In our repeats of gradients over 0.3 × 10²¹ V/m² that passed our other checks, our DFT code's and VASP's sizes differed by over a quarter at 17 of 48 sites of Ni and 12 of 44 of Ir, against 4% of all others.", "The gradients are those of the magnetic state, whose order, uneven filling of the orbitals or slight distortion can give a site a gradient or an asymmetry that the structure's symmetry forbids. Where it makes a site's atoms differ, the largest is given. An NQR line leaves out the hyperfine field of that order, which would split it.", "The remaining notes are on the crystal's structure and ground state.", "r²SCAN puts the magnetic metals Cr, Fe and Co too low in energy beside many of their compounds, so one that has been made can seem unstable, most of all where that element is among its competing phases.", "r²SCAN can give a metal moments that are too large, or that the real one lacks, and can choose the wrong order."], "caution": "Some of these results are doubtful; see the notes after them.", "values": {"sites": {"Mn": {"Vzz_1e21_V_per_m2": 1.57, "asymmetry": 0.9, "isotope": "55Mn", "quadrupole_coupling_size_MHz": 12.5, "highest_NQR_line_MHz": 3.36}, "Co1": {"Vzz_1e21_V_per_m2": -2.17, "asymmetry": 0.0, "isotope": "59Co", "quadrupole_coupling_size_MHz": 22.1, "highest_NQR_line_MHz": 4.73}, "Co2": {"Vzz_1e21_V_per_m2": 2.0, "asymmetry": 0.0, "isotope": "59Co", "quadrupole_coupling_size_MHz": 20.3, "highest_NQR_line_MHz": 4.35}, "Ni": {"Vzz_1e21_V_per_m2": -0.06, "asymmetry": 0.0, "isotope": "61Ni", "quadrupole_coupling_size_MHz": 0.218, "highest_NQR_line_MHz": 0.109}, "Al": {"Vzz_1e21_V_per_m2": 0.9, "asymmetry": 0.77, "isotope": "27Al", "quadrupole_coupling_size_MHz": 3.2, "highest_NQR_line_MHz": 0.879}}}, "structure": {"cell": {"a": 4.111, "c": 5.798}, "sites": [["Mn", "2g", 0, 0.5, 0.2415], ["Co", "1a", 0, 0, 0], ["Co", "1c", 0.5, 0.5, 0.5], ["Ni", "1b", 0.5, 0.5, 0], ["Ir", "1d", 0, 0, 0.5], ["Al", "2g", 0, 0.5, 0.7551]], "relaxed_in": "r²SCAN", "starting_structure": "a calculated one from the Open Quantum Materials Database"}, "ground_state": {"method": "r²SCAN", "program": "our DFT code", "energy_above_hull_meV_per_atom": 17, "magnetic_order": "ferromagnetic"}, "notes_on_the_results": {"notes": ["At Ir, a coarser mesh of k-points changes the gradient by 16%.", "By Löwdin's projections, Ir's d orbitals hold 8.18 electrons, and dxy + dx²−y² − (dxz + dyz)/2 − dz² is +0.03, with z along the axis of Vzz. These counts move charge from anions to cations, so they compare only between sites with like neighbours, and to about 0.03 electron. A positive imbalance makes Vzz more positive, but uneven p orbitals, which aren't counted, often outweigh it.", "At Mn, Co1, Co2, Ni and Al, a coarser mesh of k-points may change the gradient by up to a quarter, or by 0.04 × 10²¹ V/m² where it is small.", "Where the asymmetry is near 1, Vzz's sign and axis say little."]}, "run_times": {"this_property": ["Our DFT code, r²SCAN single point with electric field gradients, 2 runs (8 atoms, spin-polarised, 800 eV cutoff): 2.0 min (1,936 k-points) and 2.8 min (3,920 k-points) on 16 vCPUs (AMD EPYC).", "Our DFT code, r²SCAN single point (8 atoms, 864 k-points, spin-polarised): 96 s on 4 vCPUs (AMD EPYC).", "Together these used 85 vCPU-minutes."]}}